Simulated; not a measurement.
{"formula": "GaS", "space_group": "P6_3/mmc", "property": "dielectric response", "method": {"name": "r²SCAN perturbation theory for the field, and r²SCAN+rVV10 finite displacements for the vibrations, at 0 K", "program": "dft", "known_error": "In our tests against measurements, in r²SCAN, electronic permittivities of main-group and closed-shell compounds were typically 4% too high (65 crystals), and static ones under 20 were 4% off (85, mostly measured at room temperature)."}, "notes": ["The indices and the reflectance, at normal incidence, hold well below the gap and above the vibrations, and the polarisability is by Clausius and Mossotti's relation. A single permittivity is a mean over directions, and the single index and the reflectance follow from the mean electronic permittivity. The principal indices are listed lowest first, and the birefringence is their spread.", "Tensors have x along a and y in the plane of a and b, and a Born tensor is that of the atom at its site's listed position, with a row for each direction of the field.", "The listed frequencies are harmonic, at Γ and transverse, with each degenerate set given once. Stability away from Γ wasn't calculated.", "The remaining notes are on the crystal's structure and ground state.", "The gap in r²SCAN+rVV10 is typically 20 to 30% too narrow, by our tests."], "values": {"static_permittivity": 8.12, "electronic_permittivity": 5.93, "ionic_permittivity": 2.2, "refractive_index": 2.43, "principal_refractive_indices": [2.216, 2.536, 2.536], "birefringence": 0.32, "reflectance_below_the_gap": 0.174, "electronic_polarisability_Å3_per_formula_unit": 6.39, "static_permittivity_tensor": [[9.49, 0, 0], [0, 9.49, 0], [0, 0, 5.39]], "electronic_permittivity_tensor": [[6.43, 0, 0], [0, 6.43, 0], [0, 0, 4.91]], "born_charges_e": [{"site": "Ga", "mean": 1.84, "tensor": [[2.27, 0, 0], [0, 2.27, 0], [0, 0, 0.98]]}, {"site": "S", "mean": -1.84, "tensor": [[-2.27, 0, 0], [0, -2.27, 0], [0, 0, -0.98]]}], "infrared_active_frequencies_cm-1": [295, 322], "permittivity_that_each_adds": [2.04, 0.16], "other_optical_frequencies_cm-1": [22, 40, 72, 74, 182, 189, 291, 294, 298, 342, 364, 366], "highest_polar_longitudinal_frequency_cm-1": 359}, "measured": ["Measured: electronic permittivity 6.7 (hexagonal, in the basal plane).", "Measured: highest zone-centre phonon 359.9 cm⁻¹ (β, 298 K, A1g mode, Raman).", "Measured: highest zone-centre phonon 359 cm⁻¹ (layered hexagonal, Raman spectroscopy).", "Measured: refractive index 2.715 (at 633 nm).", "Measured: static permittivity 8.63 (average over crystal directions)."], "structure": {"cell": {"a": 3.581, "c": 15.507}, "sites": [["Ga", "4e", 0, 0, 0.1714], ["S", "4f", "1/3", "2/3", 0.1024]], "relaxed_in": "r²SCAN+rVV10", "starting_structure": "a calculated one from the Materials Project"}, "ground_state": {"method": "r²SCAN+rVV10", "program": "dft", "energy_above_hull_meV_per_atom": 0, "magnetic_order": "none"}, "notes_on_the_results": {"notes": ["Of the 2.20 that the ions add to the mean permittivity, 2.04 comes from the vibration at 295 cm⁻¹ (kinetic energy 69% S and 31% Ga). The polar vibrations' mean frequency, weighted by what each adds and taken over inverse squares, is 297 cm⁻¹.", "The lowest optical vibration's kinetic energy is 70% Ga and 30% S, and the highest one's 52% Ga and 48% S.", "The structure's symmetry forbids piezoelectricity."]}, "run_times": {"this_property": ["r²SCAN+rVV10 finite-difference Γ-point phonons with their ground state (8 atoms, 128 k-points): 25 s on 16 vCPUs (AMD EPYC).", "r²SCAN DFPT permittivity and Born charges with their ground state (8 atoms, 128 k-points, 128-point k-mesh for the field's response in a reduced basis): 77 s on 16 vCPUs (AMD EPYC).", "Together these used 27 vCPU-minutes."]}}